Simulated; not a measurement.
{"formula": "CdSc2S4", "space_group": "Fd-3m", "property": "the band gap in LAK, TASK, mTASK or HLE17, semilocal stand-ins for a hybrid", "method": {"name": "a meta-GGA made for gaps, starting from the crystal as relaxed in r²SCAN", "program": "VASP 6.6.1", "settings": {"functional": "TASK"}, "run_in": "TASK", "in_general": "Each meta-GGA is self-consistent on the ground state's structure and magnetic order, without spin–orbit coupling. Against measured gaps, our mean signed errors for s–p semiconductors and for insulators over 4.5 eV were: TASK +0.1 and −0.5 eV, mTASK +0.4 and +0.5, LAK −0.2 and −2.4, HLE17 −0.3 and −1.7, and r²SCAN −0.6 and −2.5. All were low for oxides with empty d shells, and TASK averaged −0.7 in oxides and fluorides. VASP gives the levels, and our own scripts find the band edges. Any check in GPAW calls Libxc through a wrapper of our own for LAK and HLE17, and makes some of its PAW files afresh."}, "structure": {"origin_choice": 2, "cell": {"a": 10.774}, "sites": [["Cd", "8a", 0.125, 0.125, 0.125], ["Sc", "16d", 0.5, 0.5, 0.5], ["S", "32e", 0.2603, 0.2603, 0.2603]], "relaxed_in": "r²SCAN", "starting_structure": "a calculated one from the Materials Project"}, "values": {"band_gap_in_TASK_in_eV": 1.94, "excess_of_the_least_direct_gap_over_the_band_gap_in_TASK_in_eV": 0}, "notes_on_the_results": {"notes": ["Band gap in TASK, by VASP, on the structure that r²SCAN gave: 1.94 eV, direct, at Γ.", "Band gap in r²SCAN itself, by our DFT code in the ground state: 1.36 eV, direct, at Γ."]}, "run_times": {"this_calculation": ["VASP, TASK ground state and band-edge search (14 atoms, 3×3×3 k-mesh): 3.2 min on 16 vCPUs (AMD EPYC)."]}}